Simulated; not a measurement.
{"formula": "Rb2K6Au2O", "space_group": "P-31m", "property": "optical response and colour of a metal", "method": {"name": "r²SCAN", "program": "dft", "known_error": "In our tests on 21 metals, its reflectance near 633 nm missed the measured one by 4 percentage points in the median, but by 19 to 28 in copper, TiN and AuAl₂, and in an earlier test by 38 in VN."}, "notes": ["The spectrum is that of independent particles, without local fields or spin–orbit coupling. The free electrons' damping isn't calculated, but taken as 0.1 eV. The transitions between bands are smeared by 0.1 eV, and their lifetimes, which would smooth peaks and dips, are left out.", "A reflectance is a flat surface's at normal incidence, and the colour is that of its mirror reflection in daylight. They and ε are means over polarisations. The film is free-standing and has that mean ε, and the sunlight is AM1.5G. The sphere is far smaller than the wavelength, and a value for a range is a mean over photon energy. The dip is the lowest clear local minimum from 390 to 750 nm, and its place is only rough.", "The lowest plasmon is taken as the first energy at which ε₁ rises through zero with an ε₂ under 2, or under 5 if that zero is sharp. The strongest peak of energy loss can lie far higher."], "structure": {"cell": {"a": 8.411, "c": 8.383}, "sites": [["Rb", "2c", "1/3", "2/3", 0], ["K", "6k", 0.2629, 0, 0.3353], ["Au", "2d", "1/3", "2/3", 0.5], ["O", "1b", 0, 0, 0.5]], "relaxed_in": "r²SCAN", "starting_structure": "a calculated one from the Alexandria database"}, "values": {"unscreened_plasma_energy_of_free_electrons_eV": 1.99, "least_unscreened_plasma_energy_over_polarisations_eV": 1.24, "polarisation_of_plasmon_and_onset": "across c", "lowest_plasmon_eV": 2.03, "interband_onset_eV": null, "width_of_clear_window_above_plasmon_eV": 0.16, "reflectance_percent": {"450 nm": 4, "550 nm": 22, "633 nm": 39, "650 nm": 44}, "permittivity_at_633_nm": {"ε1": -0.97, "ε2": 1.0}, "dip_in_reflectance": {"wavelength_nm": 420, "reflectance_percent": 2}, "interband_ε2": {"0.5 eV": 19, "0.75 eV": 16, "1 eV": 6.6, "1.25 eV": 5.5, "1.5 eV": 2.8, "2 eV": 0.92, "3 eV": 0.63, "5 eV": 1.5}, "plasmonic_quality_−ε1/ε2_at_633_nm": 0.95, "colour_CIELAB": {"L*": 55, "a*": 7, "b*": 47, "C*": 47}, "sunlight_absorbed_by_an_opaque_piece_percent": 57, "daylight_through_a_10_nm_film_percent": 90, "width_of_hyperbolic_range_eV": 0.0, "absorption_of_a_small_sphere_in_water_um2_per_um3": {"400 to 700 nm": 21, "700 to 1350 nm": 35}, "mean_interband_ε2_from_800_to_2500_nm": 8.9}, "ground_state": {"method": "r²SCAN", "program": "dft", "energy_above_hull_meV_per_atom": 58, "magnetic_order": "none"}, "notes_on_the_results": {"notes": ["The free electrons' plasma energy is 1.99 eV (2.3 across c and 1.2 along c). The plasmon is given for light polarised across c, where the crystal conducts best. With the transitions between bands, the lowest plasmon lies at 2.03 eV, where that polarisation's ε₁ rises through zero and ε₂, with the free electrons' part, is 0.92. By axis, the lowest plasmons are: 2.03 eV across c and 2.51 eV (a zero at 0.14 eV is too damped) along c.", "Up to 8 eV, the mean ε₂ of the transitions between bands has local peaks of 3.9 at 3.6 eV and 2.6 at 4.3 eV. For light polarised across c, the ε₂ of the transitions between bands is already over 1 at 0.3 eV, the lowest energy that is looked at, so no onset is given. But it falls under 1 higher up. Counting only energies below 5 eV, it stays there longest from 2.78 eV, and that stretch ends at 3.33 eV. It stays under 1 from the plasmon up to 2.19 eV, which is a clear window of 0.16 eV.", "At 633 nm, by axis, ε is −0.32 + 0.96i across c and −2.3 + 1.1i along c. Depending on the polarisation, it reflects 26% across c and 66% along c, a contrast of 39 points by the unrounded values.", "Between 0.5 and 5 eV, a small sphere of it in water absorbs with its most prominent peak at 1.79 eV, where its cross-section for each volume is 63 μm² per μm³ and ε is −3.5 + 1.6i for the polarisation that absorbs most. The sphere's plasmon needs ε₁ near −3.5 and a small ε₂.", "From 2.03 eV to 2.50 eV, ε₁ is negative for one polarisation and positive for another, and that is the widest of several such stretches. But to count as hyperbolic it has to be larger in size than ε₂ in both, and no such range is 0.05 eV wide. Within that stretch it comes nearest at 2.41 eV, where ε is 0.97 + 1.1i across c and −0.39 + 0.46i along c.", "The remaining notes are on the crystal's structure and ground state.", "The crystal's relaxation began in space group C2/m with 11 atoms in the primitive cell, and ended within 0.03 Å of the higher symmetry of space group P-31m."]}, "run_times": {"this_property": ["r²SCAN single point with independent-particle optics (11 atoms, 120 k-points, 60-point k-mesh for the optics, 192 bands, k·p interpolation between the k-points): 23 s on 16 vCPUs (AMD EPYC)."]}}